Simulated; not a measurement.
{"formula": "C10H8Cl2Cu2N2", "space_group": "P-1", "property": "band gap", "method": {"name": "HSE06, without phonons or spin–orbit coupling, but for the values that name the coupling", "program": "dft", "known_error": ""}, "notes": ["HSE06's band edges were sought on its k-mesh, at points where the ground state's bands lie at or near their edges, and where its own levels pointed to a narrower gap. So a place that symmetry doesn't fix is usually taken from those bands, and is only rough.", "Coordinates of k are in the reciprocal axes of the conventional cell.", "The remaining notes are on the crystal's structure and ground state.", "r²SCAN binds monovalent Cu in halides too weakly against divalent Cu and the metal, by 0.3 to 0.5 eV for each Cu atom in our tests against measurement. So it makes the real CuCl, CuBr and CuI unstable, and halides with less Cu too stable."], "structure": {"cell": {"a": 7.154, "b": 9.301, "c": 9.389, "alpha": 62.84, "beta": 73.41, "gamma": 85.67}, "sites": [["N", "2i", 0.114, 0.4175, 0.2082], ["N", "2i", 0.2884, 0.7089, 0.9968], ["H", "2i", 0.0523, 0.7402, 0.5567], ["H", "2i", 0.0673, 0.9659, 0.6275], ["H", "2i", 0.1026, 0.077, 0.0829], ["H", "2i", 0.2826, 0.3396, 0.8777], ["H", "2i", 0.3556, 0.9379, 0.9569], ["H", "2i", 0.3999, 0.172, 0.4544], ["H", "2i", 0.4349, 0.5561, 0.7217], ["H", "2i", 0.4399, 0.973, 0.3349], ["Cu", "2i", 0.134, 0.6101, 0.2419], ["Cu", "2i", 0.1799, 0.4584, 0.5274], ["C", "2i", 0.0126, 0.1479, 0.2794], ["C", "2i", 0.0198, 0.2733, 0.3191], ["C", "2i", 0.1075, 0.1718, 0.1186], ["C", "2i", 0.2072, 0.3196, 0.0034], ["C", "2i", 0.2077, 0.441, 0.0509], ["C", "2i", 0.3081, 0.6019, 0.9345], ["C", "2i", 0.3762, 0.8569, 0.9002], ["C", "2i", 0.4182, 0.6427, 0.7711], ["C", "2i", 0.4893, 0.2036, 0.3282], ["C", "2i", 0.4894, 0.9061, 0.7368], ["Cl", "2i", 0.1076, 0.2136, 0.7182], ["Cl", "2i", 0.3611, 0.6752, 0.3534]], "relaxed_in": "r²SCAN+rVV10", "starting_structure": "a measured one from the Crystallography Open Database"}, "values": {"band_gap_eV": 2.53, "gap_type": "indirect, but nearly direct", "valence_top_at": "Γ", "conduction_bottom_at": "near k = (0.05, 0.57, 0.32)", "least_direct_gap_eV": 2.56, "least_direct_gap_at": "zone-boundary point k = (0, 0.5, 0.5)", "band_gap_with_spin_orbit_eV": 2.52}, "ground_state": {"method": "r²SCAN+rVV10", "program": "dft", "energy_above_hull_meV_per_atom": 243, "band_gap_eV": 1.34, "magnetic_order": "none"}, "notes_on_the_results": {"notes": ["The gap with spin–orbit coupling is HSE06's, less the 0.01 eV that the coupling takes from the gap in r²SCAN on this structure.", "The remaining notes are on the crystal's structure and ground state.", "Its volume ends 7% smaller than in the measured structure from which it began. The calculation leaves out thermal and zero-point expansion."]}, "run_times": {"this_property": ["HSE06 single point with band energies (48 atoms, 24 k-points, bands at 5 k-points): 1.8 min on 32 vCPUs (Intel Xeon).", "r²SCAN single point, 2 runs (48 atoms): 10 s (24 k-points) and 18 s (80 k-points) on 16 vCPUs.", "r²SCAN single point with band energies, 3 runs (48 atoms, 24 k-points): from 6 s (bands at 17 k-points) to 16 s (bands at 112 k-points) on 16 vCPUs, summing to 37 s.", "r²SCAN+SOC single point with band energies (48 atoms, 24 k-points, with a search for the band edges over many further k-points): 20 s on 16 vCPUs (AMD EPYC).", "Together these used 79 vCPU-minutes.", "Of these, the runs added for a study of the band edges with spin–orbit coupling (methods run: r²SCAN, r²SCAN+SOC) used 23 vCPU-minutes.", "A calculation may also rest on runs that weren't added for it."]}}